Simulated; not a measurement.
{"formula": "Ba2NH", "space_group": "R-3m", "property": "point defect", "of": {"defect": "O on N's site"}, "method": {"name": "HSE06 supercell at one k-point, with the atoms held where r²SCAN left them after a search in PBEsol, and corrected for its size", "program": "VASP 6.6.1, with our DFT code for the band gap and the permittivities, and pydefect 0.10.1 for the correction"}, "notes": ["Charges from +1 to −1 were calculated, in a supercell of 48 atoms whose images lie 10.8 Å apart. There, at one mean-value k-point, away from Γ, VASP relaxed ten defect structures with PBEsol, and then, with r²SCAN, the best at each charge that the defect held. A relaxation stops, often at its first step in the second functional, once it is predicted to gain under 4 meV more in the first or 8 meV in the second, and that gain is counted. One that runs out of steps may have up to 50 meV left. The size correction (after Kumagai and Oba) uses a static permittivity of 15 to 105 by axis.", "Only the nearest neighbours are listed, so longer bonds may be left out.", "A shallow level's depth isn't the hybrid's own, since the model takes its mass and permittivity from the study in r²SCAN.", "The remaining notes are on the crystal's structure and ground state.", "A real form can lie above another if it is made at high pressure or temperature. DFT can also misrank two forms, as r²SCAN puts rutile above anatase, and hcp Co above bcc.", "The gap in r²SCAN is typically 20 to 30% too narrow, by our tests."], "caution": "Some of these results are doubtful; see the notes after them.", "values": {"host_band_gap_eV": 1.98, "stable_charges": [1, 0], "further_charges_may_be_stable": true, "transition_levels": [{"charges": "+1/0", "above_valence_band_eV": 1.98, "below_conduction_band_eV": 0.0, "kind": "shallow donor"}]}, "structure": {"cell": {"a": 4.008, "c": 20.714}, "sites": [["Ba", "6c", 0, 0, 0.2609], ["N", "3a", 0, 0, 0], ["H", "3b", 0, 0, 0.5]], "relaxed_in": "r²SCAN", "starting_structure": "a measured one from the Crystallography Open Database"}, "ground_state": {"method": "r²SCAN", "program": "our DFT code", "energy_above_hull_meV_per_atom": 13, "magnetic_order": "none"}, "notes_on_the_results": {"notes": ["VASP then ran HSE06 on two of the defect's structures and on the perfect cell, with the atoms held. Those are the states that were stable in r²SCAN or might become so, and the hybrid hasn't tested any other charge. The valence-band top is the perfect cell's highest level, moved by r²SCAN's step from its k-point to the true top, and the gap of 2.0 eV is HSE06's by our DFT code.", "As the Fermi level rises through the gap, the defect's charge goes from +1 to 0. (+1/0) is shallow: no deeper state of its electron was found, and a hydrogen-like model with a calculated band mass of 0.86 free-electron masses binds it by under 0.01 eV. No negative state was found to be stable in the gap.", "Counting from the valence-band top, the study from r²SCAN's energies, in the same gap, has (+1/0) shallow, under 0.01 eV from the conduction-band bottom by a hydrogen-like model.", "At a charge of +1, it has 6 Ba at 2.77 to 2.80 Å, where N had 6 Ba at 2.76 Å.", "In HSE06 some of the charge is in a band at a charge of 0, so that state is left out.", "At a charge of −1 the extra electrons spread widely from each of the search's usual starting structures that settled in PBEsol, whose conduction band lies too low. So four distorted starting structures were relaxed again at a k-point where that band lies 0.23 eV higher. None gave a settled structure with those electrons localised in the gap. A DX centre isn't ruled out.", "These further numbers aren't settled. A state at a charge of 0 isn't counted, since some of the charge is in a band. If it is counted, then by HSE06's own states, at +1 and 0, (+1/0) lies 0.10 eV below the conduction-band bottom. The energy of so spread an electron depends on the cell. At its one k-point, the perfect crystal's lowest empty level lies 0.09 eV above the conduction-band bottom, and the electron gains up to 0.11 eV by exchange with itself.", "The remaining notes are on the crystal's structure and ground state.", "The crystal lies 13 meV per atom above another structure of this formula, one from OQMD in space group P-3m1."], "on_the_method": {"known_error": "Twenty donors' levels were 0.13 eV from measured ones on average, but the eight deeper than 0.1 eV were 0.3 off and the worst 1.2."}}, "run_times": {"this_property": ["Our DFT code, r²SCAN single point, 2 runs (4 atoms): 6 s (108 k-points) and 7 s (400 k-points) on 4 vCPUs (AMD EPYC).", "Our DFT code, HSE06 single point with band energies (4 atoms, 196 k-points, bands at 5 k-points): 43 s on 16 vCPUs (AMD EPYC).", "Our DFT code, r²SCAN single point with band energies (4 atoms, 196 k-points, bands at 4 k-points): 6 s on 4 vCPUs (AMD EPYC).", "Our DFT code, r²SCAN DFPT Γ-point phonons, permittivity and Born charges with their ground state (4 atoms, 196 k-points, further k-points of its own for the field's response): 27 s on 4 vCPUs (AMD EPYC).", "Our DFT code, r²SCAN DFPT Γ-point phonons with their ground state (4 atoms, 784 k-points): 12 s on 16 vCPUs (AMD EPYC).", "pydefect, finite-size charge corrections, 10 runs: 2 to 3 s each on 4 vCPUs (AMD EPYC), summing to 23 s.", "Its runs, timed or not, include those on the perfect crystal, and the semilocal search for the defect's structures."]}}